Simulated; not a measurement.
{"formula": "V3W(PO4)6", "space_group": "P1", "property": "Bader charges", "method": {"name": "r²SCAN+U (U = 1 eV on V and 3 eV on W), with Bader's analysis of the density", "program": "our DFT code", "known_error": "In our tests on over 100 crystals, our DFT code's and VASP's mean charges of an element differed by 0.01 e in the median, and by about 0.3 e at most, in perchlorates, where our DFT code's match a calculation with all the electrons."}, "notes": ["Sites are numbered by element in the order of the structure's list, and are given only where an element's atoms differ by 0.05 e or more.", "A Bader charge is not an oxidation state: in a salt it's usually smaller, and in an alloy it also counts how the atoms share the space.", "Our own script averages the atoms' charges, and gives any maximum of the density on a bond between two like atoms of a non-metal or metalloid to those atoms.", "The values leave out spin–orbit coupling.", "The remaining notes are on the crystal's structure and ground state.", "r²SCAN+U can choose the wrong magnetic order, or give one to a crystal that really has none.", "A U can give moments to a compound with one d electron that really has none, as it does the metal SrVO₃, and VO₂, whose ions really pair.", "With a U, an order of the d orbitals can distort a crystal far more than it really does."], "caution": "The crystal's structure or ground state is in some doubt; see the notes after the results.", "values": {"mean_charges_e": {"V": 2.38, "W": 3.35, "P": 3.91, "O": -1.41}, "charges_of_unlike_sites_e": {"O1": -1.44, "O2": -1.44, "O3": -1.42, "O4": -1.42, "O5": -1.44, "O6": -1.35, "O7": -1.44, "O8": -1.38, "O9": -1.36, "O10": -1.4, "O11": -1.38, "O12": -1.46, "O13": -1.43, "O14": -1.42, "O15": -1.34, "O16": -1.38, "O17": -1.42, "O18": -1.47, "O19": -1.37, "O20": -1.45, "O21": -1.37, "O22": -1.46, "O23": -1.45, "O24": -1.46}, "mean_basin_volumes_Å3": {"V": 6.7, "W": 8.4, "P": 2.8, "O": 15.7}}, "structure": {"cell": {"a": 8.383, "b": 8.405, "c": 8.706, "alpha": 90.58, "beta": 118.34, "gamma": 119.71}, "sites": [["V", "1a", 0, 0, 0], ["V", "1a", 0.0002, 0.4972, 0.5109], ["V", "1a", 0.5724, 0.28, 0.8621], ["W", "1a", 0.567, 0.7779, 0.3551], ["P", "1a", 0.0553, 0.3837, 0.1762], ["P", "1a", 0.0745, 0.1786, 0.691], ["P", "1a", 0.5014, 0.8866, 0.6927], ["P", "1a", 0.5037, 0.1099, 0.1779], ["P", "1a", 0.7863, 0.6042, 0.6864], ["P", "1a", 0.7931, 0.669, 0.1845], ["O", "1a", 0.0403, 0.1968, 0.1594], ["O", "1a", 0.0422, 0.1622, 0.8493], ["O", "1a", 0.0665, 0.4393, 0.35], ["O", "1a", 0.105, 0.3639, 0.6552], ["O", "1a", 0.26, 0.1659, 0.7202], ["O", "1a", 0.2818, 0.5495, 0.2097], ["O", "1a", 0.2929, 0.7285, 0.6717], ["O", "1a", 0.296, 0.0961, 0.1346], ["O", "1a", 0.4697, 0.9144, 0.2101], ["O", "1a", 0.4931, 0.8403, 0.5139], ["O", "1a", 0.5308, 0.0825, 0.7154], ["O", "1a", 0.534, 0.1202, 0.02], ["O", "1a", 0.6167, 0.446, 0.7135], ["O", "1a", 0.6269, 0.4756, 0.0274], ["O", "1a", 0.6432, 0.7212, 0.2014], ["O", "1a", 0.6523, 0.634, 0.5023], ["O", "1a", 0.6971, 0.8971, 0.8531], ["O", "1a", 0.699, 0.2684, 0.3568], ["O", "1a", 0.8569, 0.0033, 0.5124], ["O", "1a", 0.8855, 0.3908, 0.0074], ["O", "1a", 0.917, 0.5434, 0.6575], ["O", "1a", 0.9239, 0.6537, 0.369], ["O", "1a", 0.941, 0.8303, 0.1441], ["O", "1a", 0.948, 0.7963, 0.8371]], "relaxed_in": "r²SCAN+U (U = 1 eV on V and 3 eV on W)", "starting_structure": "a calculated one from the Materials Project"}, "ground_state": {"method": "r²SCAN+U", "program": "our DFT code", "energy_above_hull_meV_per_atom": 1, "magnetic_order": "ferromagnetic", "kind_of_order_is_decided_in_this_method": false}, "notes_on_the_results": {"notes": ["The basins leave out 5% of the cell, where the density is under 0.001 electrons per bohr³.", "The remaining notes are on the crystal's structure and ground state.", "The crystal's relaxation began in space group R3 with 34 atoms in the primitive cell, and didn't keep that symmetry."]}, "run_times": {"this_property": ["Our DFT code, r²SCAN+U single point with Bader charges (68 atoms, 64 k-points, spin-polarised): 18 min on 16 vCPUs (AMD EPYC)."]}}